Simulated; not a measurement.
{"formula": "CoRuGa2", "space_group": "P4/mmm", "property": "plasma frequency and Fermi velocity", "method": {"name": "r²SCAN", "program": "The DFT code and BoltzTraP2 26.3.1", "known_error": "In our tests on 28 metals, its plasma frequencies missed the measured ones by 13% in the median and were mostly too high, most of all in the magnets Fe and FeSn, at 1.7 and 2.6 times the measured."}, "notes": ["BoltzTraP2 interpolated the bands from 828 irreducible k-points. The sums over the Fermi surface are at 300 K, without spin–orbit coupling, averaged over magnetic domains. The plasma frequency is Drude's, unscreened. All electrons are taken to have one mean free path λ, which isn't calculated. Correlations that make electrons heavier are left out.", "These are the figures of the magnetic order that is given, and can change much with that order.", "The remaining notes are on the crystal's structure and ground state.", "r²SCAN puts the magnetic metals Cr, Fe and Co too low in energy beside many of their compounds, so one that has been made can seem unstable, most of all where that element is among its competing phases.", "r²SCAN can give a metal moments that are too large, or that the real one lacks, and can choose the wrong order."], "caution": "The crystal's structure or ground state is in some doubt; see the notes after the results.", "values": {"plasma_frequency_eV": 4.39, "rms_fermi_velocity_1e5_m_per_s": 4.69, "resistivity_times_mean_free_path_1e-16_ohm_m2": 12.9, "lowest_plasma_frequency_eV": 3.85, "highest_plasma_frequency_eV": 4.64, "resistivity_times_mean_free_path_along_best_axis_1e-16_ohm_m2": 11.3, "resistivity_times_mean_free_path_along_worst_axis_1e-16_ohm_m2": 17.8}, "structure": {"cell": {"a": 2.959, "c": 5.787}, "sites": [["Co", "1a", 0, 0, 0], ["Ru", "1b", 0, 0, 0.5], ["Ga", "2h", 0.5, 0.5, 0.2416]], "relaxed_in": "r²SCAN", "starting_structure": "a calculated one from the Open Quantum Materials Database"}, "ground_state": {"method": "r²SCAN", "program": "dft", "energy_above_hull_meV_per_atom": 74, "magnetic_order": "antiferromagnetic"}, "notes_on_the_results": {"notes": ["The plasma frequency is 4.64 eV in the ab plane and 3.85 along c, with a root mean square of 4.39. On their own k-mesh, these sums have 0.42 states per eV and atom at the Fermi level.", "The resistivity times λ is 11.3 × 10⁻¹⁶ Ω m² in the ab plane and 17.8 along c, with a harmonic mean of 12.9.", "The remaining notes are on the crystal's structure and ground state.", "Another structure of this formula, one from the Materials Project in space group Fm-3m, lies 12 meV per atom below the crystal.", "In its magnetic order, a distortion strains the crystal by up to 0.9%, which is averaged out in the structure that is given."]}, "run_times": {"this_property": ["r²SCAN single point with band energies, 5 runs (8 atoms, 864 k-points, spin-polarised): from 15 s (bands at 129 k-points) to 54 s (bands at 320 k-points) on 16 vCPUs, summing to 2.6 min.", "BoltzTraP2, band interpolation and Boltzmann transport, 3 runs (8 atoms, 14 bands): from 8 s (129 irreducible k-points) to 17 s (828 irreducible k-points) on 4 vCPUs (AMD EPYC), summing to 37 s.", "Together these used 44 vCPU-minutes."]}}